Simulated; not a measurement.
{"formula": "Zr2OsPtBi2", "space_group": "I-42d", "property": "relaxed structure and formation energy", "method": {"name": "r²SCAN", "program": "dft", "known_error": "On compounds other than oxides and halides in our tests, it missed measured formation enthalpies by 0.06 eV per atom and volumes by 1.6% on average. Its competing phases and elements may have used any of our builds. Put on one zero, their energies agreed within 0.13 meV per atom in nine of ten, but about one magnetic run in fifty ended in another state."}, "notes": ["A learned potential took the relaxation's first steps, and DFT finished it. No distortion of lower symmetry was looked for, except any that an order of spins or orbitals brings, so the crystal may be unstable against one.", "The values with spin–orbit coupling rest on a further run, with no atom moved. All the others leave it out. In our tests on four compounds of Pb, formation energies lay 0.12 eV per atom below measured enthalpies on average without the coupling, and 0.03 below with it.", "The hull is built from a list of measured and predicted phases of these elements, in the same method. Most of those were relaxed by a learned potential and then loosely by DFT, which in a few left the potential's cell as it was.", "In our tests the cohesive energies of 22 transition metals missed by 0.4 eV per atom on average, and a compound carries its elements' errors in proportion.", "Without spin–orbit coupling, which lowers free atoms of Tl, Pb, Bi and Po, the cohesive energy is too high.", "Our list of phases has no other structure of this formula, so none was compared.", "Without spin–orbit coupling, the gap in r²SCAN of a compound of Pb, Bi or Po can be far wider than the real one, as it is in PbTe and Bi₂Te₃."], "caution": "Some of these results are doubtful; see the notes after them.", "structure": {"cell": {"a": 6.478, "c": 12.929}, "sites": [["Zr", "8d", 0.2459, 0.25, 0.125], ["Os", "4a", 0, 0, 0], ["Pt", "4b", 0, 0, 0.5], ["Bi", "8d", 0.7566, 0.25, 0.125]], "relaxed_in": "r²SCAN", "before_relaxation": {"source": "a calculated one from the Open Quantum Materials Database", "space_group": "I-42d", "cell": {"a": 6.504, "c": 12.978}, "sites": [["Zr", "8d", 0.2452, 0.25, 0.125], ["Os", "4a", 0, 0, 0], ["Pt", "4b", 0, 0, 0.5], ["Bi", "8d", 0.7554, 0.25, 0.125]]}}, "values": {"formation_energy_eV_per_atom": -0.622, "energy_above_hull_meV_per_atom": 0, "cohesive_energy_eV_per_atom": 5.58, "band_gap_eV": 0.37, "gap_is_direct": false, "least_direct_gap_eV": 0.41, "density_g_per_cm3": 12.07, "volume_Å3_per_atom": 22.6, "magnetic_order": "none", "formation_energy_with_spin_orbit_eV_per_atom": -0.56, "band_gap_with_spin_orbit_eV": 0.28, "least_direct_gap_with_spin_orbit_eV": 0.28, "dimensions_of_bonding": 3, "is_polar": false, "nearest_neighbours_Å": {"Os–Bi": 2.78, "Zr–Os": 2.79, "Zr–Pt": 2.82}, "neighbours": {"Zr": "2 Os at 2.79 Å, 2 Pt at 2.82 Å and 6 Bi at 3.17 to 3.31 Å", "Os": "4 Bi at 2.78 Å and 4 Zr at 2.79 Å", "Pt": "4 Zr at 2.82 Å and 4 Bi at 2.83 Å", "Bi": "2 Os at 2.78 Å, 2 Pt at 2.83 Å and 6 Zr at 3.17 to 3.31 Å"}, "lowest_mixture_of_other_formulas": [{"formula": "ZrOs", "space_group": "Pm-3m", "share_of_atoms": 0.333, "formation_energy_eV_per_atom": -0.625, "structure_is_from": "the Materials Project"}, {"formula": "ZrPt", "space_group": "Cmcm", "share_of_atoms": 0.333, "formation_energy_eV_per_atom": -1.207, "structure_is_from": "the Materials Project"}, {"formula": "Bi", "share_of_atoms": 0.333}], "energy_above_that_mixture_meV_per_atom": -12}, "notes_on_the_results": {"notes": ["With a gap as narrow as this crystal's, r²SCAN can put the wrong valley lowest, as it does in Ge.", "The formation energy is relative to ω-Zr (lower in r²SCAN than its usual form), hcp Os, fcc Pt and rhombohedral Bi.", "No moments survive from a start with parallel spins.", "The band gap is indirect, from the zone-boundary point k = (0.5, 0.5, 0) to Γ. The least direct gap lies at Γ. Here k is in the reciprocal axes of the conventional cell.", "Spin–orbit coupling changes the gap by at most a third, and on average narrows the direct gaps by under a third of the least one, so the bands are taken not to be inverted by it."]}, "run_times": {"relaxation_and_ground_state": ["The learned potential PET-MAD, first guess at the structure, which DFT may not use (12 atoms): 11 s on 4 vCPUs (AMD EPYC).", "r²SCAN single point, 4 runs (12 atoms): from 6 s (75 k-points) to 11 s (128 k-points) on 4 vCPUs (AMD EPYC), summing to 35 s.", "r²SCAN relaxation (12 atoms, 75 k-points, 5 steps): 13 s on 4 vCPUs (AMD EPYC).", "r²SCAN single point with band energies, 2 runs (12 atoms, 75 k-points): 7 s (bands at 7 k-points) and 16 s (bands at 61 k-points) on 4 vCPUs (AMD EPYC).", "r²SCAN+SOC single point with band energies, 2 runs (12 atoms, 75 k-points): 10 s (bands at 8 k-points) and 13 s (with a search for the band edges over many further k-points) on 16 vCPUs (AMD EPYC).", "Together these used 12 vCPU-minutes."]}}